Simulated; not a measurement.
{"formula": "Zr4Ti3", "space_group": "P6_3/m", "property": "optical response and colour of a metal", "method": {"name": "r²SCAN", "program": "dft", "known_error": "In our tests on 21 metals, its reflectance near 633 nm missed the measured one by 4 percentage points in the median, but by 19 to 28 in copper, TiN and AuAl₂, and in an earlier test by 38 in VN."}, "notes": ["The spectrum is that of independent particles, without local fields or spin–orbit coupling. The free electrons' damping isn't calculated, but taken as 0.1 eV. The transitions between bands are smeared by 0.1 eV, and their lifetimes, which would smooth peaks and dips, are left out.", "A reflectance is a flat surface's at normal incidence, and the colour is that of its mirror reflection in daylight. They and ε are means over polarisations. The film is free-standing and has that mean ε, and the sunlight is AM1.5G. The sphere is far smaller than the wavelength, and a value for a range is a mean over photon energy.", "The lowest plasmon is taken as the first energy at which ε₁ rises through zero with an ε₂ under 2, or under 5 if that zero is sharp. The strongest peak of energy loss can lie far higher. Over 8 eV ε₁ often grazes zero, so the plasmon can be many eV wide, and another zero could have counted. Its energy hasn't been tested against measurement."], "structure": {"cell": {"a": 8.303, "c": 4.886}, "sites": [["Zr", "2c", "1/3", "2/3", 0.25], ["Zr", "6h", 0.4523, 0.0907, 0.25], ["Ti", "6h", 0.0377, 0.8211, 0.25]], "relaxed_in": "r²SCAN", "starting_structure": "a calculated one from the Open Quantum Materials Database"}, "values": {"unscreened_plasma_energy_of_free_electrons_eV": 2.24, "least_unscreened_plasma_energy_over_polarisations_eV": 1.84, "polarisation_of_plasmon_and_onset": "along c", "lowest_plasmon_eV": 9.63, "interband_onset_eV": null, "reflectance_percent": {"450 nm": 59, "550 nm": 61, "633 nm": 60, "650 nm": 60}, "permittivity_at_633_nm": {"ε1": -2.0, "ε2": 28}, "interband_ε2": {"0.5 eV": 79, "0.75 eV": 69, "1 eV": 55, "1.25 eV": 45, "1.5 eV": 34, "2 eV": 28, "3 eV": 16, "5 eV": 6.4}, "plasmonic_quality_−ε1/ε2_at_633_nm": 0.07, "colour_CIELAB": {"L*": 82, "a*": -1, "b*": 1, "C*": 2}, "sunlight_absorbed_by_an_opaque_piece_percent": 37, "daylight_through_a_10_nm_film_percent": 17, "width_of_hyperbolic_range_eV": 0.0, "absorption_of_a_small_sphere_in_water_um2_per_um3": {"400 to 700 nm": 12, "700 to 1350 nm": 3.7}, "mean_interband_ε2_from_800_to_2500_nm": 56}, "ground_state": {"method": "r²SCAN", "program": "dft", "energy_above_hull_meV_per_atom": 49, "magnetic_order": "none"}, "notes_on_the_results": {"notes": ["The free electrons' plasma energy is 2.24 eV (1.8 across c and 2.9 along c). The plasmon is given for light polarised along c, where the crystal conducts best. That polarisation's ε₁ first rises through zero at 0.33 eV, but with an ε₂ of 83 that is too damped to count as a plasmon. The lowest zero that is sharp, or has little loss, is the plasmon at 9.63 eV.", "For light polarised along c, the ε₂ of the transitions between bands is already over 1 at 0.3 eV, the lowest energy that is looked at, so no onset is given. A clear window, in which it stays under 1 just above the plasmon, is looked for only where the plasmon lies under 5 eV.", "At 633 nm, by axis, ε is 1.4 + 28i across c and −8.7 + 28i along c. Depending on the polarisation, it reflects 58% across c and 65% along c, a contrast of 7 points.", "The absorption of a small sphere of it in water has no strong, clear peak between 0.5 and 5 eV, but rises to 77 μm² per μm³ by 5 eV. The sphere's plasmon needs ε₁ near −3.5 and a small ε₂.", "From 1.55 eV to 2.09 eV, ε₁ is negative for one polarisation and positive for another, and that is the widest of several such stretches. But to count as hyperbolic it has to be larger in size than ε₂ in both, and no such range is 0.05 eV wide. Within that stretch it comes nearest at 1.88 eV, where ε is 2.1 + 28i across c and −9.1 + 30i along c."]}, "run_times": {"this_property": ["r²SCAN single point with independent-particle optics (14 atoms, 243 k-points, 240 bands, k·p interpolation between the k-points): 3.1 min on 4 vCPUs (Intel Xeon)."]}}